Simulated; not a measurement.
{"formula": "VO(SO4)", "space_group": "P4/n", "property": "surface energy and band edges", "of": {"face": "(0 0 1)", "termination": "O, with 4 O at 0.24 Å beneath it as cut"}, "method": {"name": "r²SCAN+U+rVV10 (U = 1 eV on V) on a slab, with HSE06 for the band edges that are marked so", "program": "dft", "known_error": "Magnets with a gap are untested, and on ten faces of other crystals ionisation energies were on average 0.8 eV too low in r²SCAN and 0.4 eV off in HSE06, and up to 1.7 and 1.1 too low. No slab in those tests had a U."}, "notes": ["The slab was started in the crystal's magnetic order, and no other was tried at the face.", "The band edges are the crystal's own, and leave out the face's states in the gap.", "The moments are sizes, for each element's outermost atoms, however deep those lie. Each is within a sphere whose radius is about 0.4 of its atom's shortest bond, so a change in that bond at the face changes the value by that alone.", "The cut breaks 5.1 V–O (2.36 Å) bonds per nm², for the two new faces together.", "In the slab's middle, the orbitals that have a U started from the crystal's own filling. Near its faces they went on from a thinner slab's, which had started from that too. The free atoms were slightly shaken. The outer ions' other fillings weren't searched, and one may lie lower.", "The slab is bare and stoichiometric. A learned potential (PET-OMat) chose its cut and starting positions, from which r²SCAN+U+rVV10 relaxed it, with its middle held. A reconstruction may have been missed.", "The remaining notes are on the crystal's structure and ground state.", "A real form can lie above another if it is made at high pressure or temperature. DFT can also misrank two forms, as r²SCAN puts rutile above anatase, and hcp Co above bcc.", "r²SCAN+U+rVV10 can choose the wrong magnetic order, or give one to a crystal that really has none.", "A U can give moments to a compound with one d electron that really has none, as it does the metal SrVO₃, and VO₂, whose ions really pair."], "caution": "Some of these results are doubtful; see the notes after them.", "values": {"surface_energy_J_per_m2": 0.32, "ionisation_energy_eV": 7.08, "electron_affinity_eV": 5.3, "ionisation_energy_hse06_eV": 8.13, "electron_affinity_hse06_eV": 4.75, "gap_at_face_eV": 1.44, "filled_surface_states_above_valence_top_eV": 0.33, "tensile_surface_stress_averaged_over_directions_N_per_m": 0.3, "outer_atoms_move_out_from_slab_middle_A": {"O": 0.06}, "moment_within_spheres_of_topmost_atoms_μB": {"V": 0.72}, "their_moment_within_spheres_in_the_crystal_μB": {"V": 0.73}}, "structure": {"origin_choice": 2, "cell": {"a": 6.233, "c": 3.955}, "sites": [["V", "2c", 0.25, 0.25, 0.1258], ["S", "2a", 0.25, 0.75, 0], ["O", "2c", 0.25, 0.25, 0.7216], ["O", "8g", 0.0626, 0.7042, 0.7832]], "relaxed_in": "r²SCAN+U+rVV10 (U = 1 eV on V)", "starting_structure": "a measured one from the Crystallography Open Database", "slab": {"atoms": 70, "thickness_A": 19.8, "surface_cell": {"a": 6.23, "b": 6.23, "gamma": 90.0}}}, "ground_state": {"method": "r²SCAN+U+rVV10", "program": "dft", "energy_above_hull_meV_per_atom": 11, "magnetic_order": "ferromagnetic", "kind_of_order_is_decided_in_this_method": false}, "notes_on_the_results": {"notes": ["In HSE06 the crystal and the slab may have their open shells in different states, so its band edges are less sure.", "The remaining notes are on the crystal's structure and ground state.", "The crystal lies 11 meV per atom above another structure of this formula, a measured one (COD 1557985) in space group Pnma.", "The magnetic order is undecided, since the lowest states are too close to rank with confidence.", "The gap depends on the order: in r²SCAN+U+rVV10 and on the same k-points, another state, with opposed spins and no net moment, has a gap that is 0.32 eV wider."]}, "run_times": {"this_property": ["The learned potential PET-OMat, first guess at the structure, which DFT may not use (14 atoms): 13 s on 4 vCPUs (AMD EPYC).", "The learned potential PET-OMat, screening and relaxations of candidate slabs, 4 runs: from 2.6 min (at most 96 atoms, 1 face) to 9.8 min (at most 96 atoms, 12 faces) on 16 vCPUs (AMD EPYC), summing to 20 min.", "r²SCAN+U+rVV10 relaxation in a fixed cell, 7 runs (spin-polarised): from 18 s (14 atoms, 81 k-points, 6 steps) to 4.4 min (56 atoms, 9 k-points, cell with vacuum, 12 steps) on 16 vCPUs (AMD EPYC), summing to 11 min.", "r²SCAN+U+rVV10 single point, 3 runs (14 atoms, spin-polarised): from 12 s (112 k-points) to 21 s (81 k-points) on 4 vCPUs (AMD EPYC), summing to 53 s.", "r²SCAN+U+rVV10 single point, 5 runs (spin-polarised, cell with vacuum): from 18 s (42 atoms, 4 k-points) to 88 s (70 atoms, 16 k-points) on 16 vCPUs (AMD EPYC), summing to 4.5 min.", "r²SCAN+U+rVV10 single point with band energies (70 atoms, 16 k-points, bands at 20 k-points, spin-polarised, cell with vacuum): 2.3 min on 16 vCPUs (AMD EPYC).", "r²SCAN+U+rVV10 single point with band energies (14 atoms, 54 k-points, bands at 1 k-point, spin-polarised): 9 s on 4 vCPUs (AMD EPYC).", "HSE06 single point with band energies (14 atoms, 54 k-points, bands at 3 k-points, spin-polarised): 22 s on 16 vCPUs (AMD EPYC).", "HSE06 single point (42 atoms, 4 k-points, spin-polarised, cell with vacuum): 13 min on 16 vCPUs (AMD EPYC).", "Together these used 14 vCPU-hours.", "These runs were for 3 cuts of its faces together."]}}